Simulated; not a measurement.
{"formula": "Sr2Zn2As3", "space_group": "C2/m", "property": "point defect", "of": {"defect": "P on As's site", "site": ["As", "4i", 0.109, 0, 0.9563]}, "method": {"name": "HSE06 supercell at one k-point, with the atoms held where r²SCAN left them after a search in PBEsol, and corrected for its size", "program": "VASP 6.6.1, with our DFT code for the band gap and the permittivities, and pydefect 0.10.1 for the correction", "known_error": "This sort of defect wasn't checked systematically, but donors' levels deeper than 0.1 eV were 0.3 eV from measured ones on average, and anion vacancies' 0.5 eV."}, "notes": ["Charges from +2 to −2 were calculated, in a supercell of 56 atoms whose images lie 10.4 Å apart. There, at one mean-value k-point, away from Γ, VASP relaxed 17 defect structures with PBEsol, and then, with r²SCAN, the best at each charge that the defect held. A relaxation stops, often at its first step in the second functional, once it is predicted to gain under 4 meV more in the first or 8 meV in the second, and that gain is counted. One that runs out of steps may have up to 50 meV left. The size correction (after Kumagai and Oba) uses a static permittivity of 16.5 to 18.8 by axis, from our DFT code's perturbation theory with r²SCAN. That functional gives this crystal a direct gap of only 0.40 eV, so the permittivity is a rough one, from a coarse k-mesh that avoids the points of high symmetry. Of three sites it is on the one that is lowest at a charge of 0, by 0.06 and 0.08 eV in PBEsol. Its other charges were started only there, and on another site its levels may differ.", "VASP then ran HSE06 on one of the defect's structures and on the perfect cell, with the atoms held. Those are the states that were stable in r²SCAN or might become so, and the hybrid hasn't tested any other charge. The valence-band top is the perfect cell's highest level, moved by r²SCAN's step from its k-point to the true top, and the gap of 0.7 eV is HSE06's by our DFT code.", "An electron that might trap itself beside it wasn't sought. Only the nearest neighbours are listed, so longer bonds may be left out."], "caution": "The crystal's structure or ground state is in some doubt; see the notes after the results.", "structure": {"cell": {"a": 16.28, "b": 4.28, "c": 11.967, "beta": 126.31}, "sites": [["Sr", "4i", 0.1069, 0, 0.4505], ["Sr", "4i", 0.2337, 0, 0.8369], ["Zn", "4i", 0.0879, 0, 0.1493], ["Zn", "4i", 0.4618, 0, 0.187], ["As", "4i", 0.109, 0, 0.9563], ["As", "4i", 0.3498, 0, 0.7059], ["As", "4i", 0.4252, 0, 0.3751]], "relaxed_in": "r²SCAN", "starting_structure": "a measured one from the Crystallography Open Database"}, "values": {"host_band_gap_eV": 0.65, "stable_charges": [0], "transition_levels": []}, "ground_state": {"method": "r²SCAN", "program": "our DFT code", "energy_above_hull_meV_per_atom": 0, "magnetic_order": "none"}, "notes_on_the_results": {"notes": ["The defect is neutral at every Fermi level, with no level found in the gap. No positive state was found to be stable in the gap. No negative state was found to be stable in the gap.", "Counting from the valence-band top, the study from r²SCAN's energies, in the same gap, has no level in the gap.", "At a charge of 0, it has 4 Zn at 2.44 to 2.59 Å, where As had 4 Zn at 2.53 to 2.66 Å.", "The remaining notes are on the crystal's structure and ground state.", "In r²SCAN, a gap as narrow as this crystal's is often half the real one, or less."]}, "run_times": {"this_property": ["Our DFT code, r²SCAN single point (14 atoms, 36 k-points): 15 s on 4 vCPUs (AMD EPYC).", "Our DFT code, HSE06 single point with band energies (14 atoms, 54 k-points, bands at 6 k-points): 5.1 min on 16 vCPUs (AMD EPYC).", "Our DFT code, r²SCAN single point with band energies (14 atoms, 81 k-points, bands at 4 k-points): 19 s on 4 vCPUs (AMD EPYC).", "Our DFT code, r²SCAN DFPT permittivity and Born charges with their ground state (14 atoms, 30 k-points): 3.9 min on 16 vCPUs (AMD EPYC).", "Our DFT code, r²SCAN DFPT Γ-point phonons with their ground state (14 atoms, 30 k-points): 14 min on 16 vCPUs (AMD EPYC).", "pydefect, finite-size charge corrections, 12 runs: 2 s each on 4 vCPUs (Intel Xeon), summing to 24 s.", "Its runs, timed or not, include those on the perfect crystal, and the semilocal search for the defect's structures."]}}